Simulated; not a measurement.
{"formula": "Ta2C", "space_group": "P-3m1", "property": "vacancy", "of": {"defect": "C vacancy", "charge": 0}, "method": {"name": "r²SCAN supercell, relaxed in a fixed cell", "program": "dft", "known_error": "In 25 pure metals the vacancy's energy was 0.3 eV from the measured one on average and up to 1.1 eV off; no alloy or metallic compound was checked, and of magnetic compounds only two oxides, whose O vacancies were 0.3 and 0.9 eV too high."}, "notes": ["It is in a supercell of 54 atoms that repeats every 9.3 Å.", "In the compound the chemical potential of C is at most its element's, and wherever it is lower, the vacancy costs less by as much.", "The values leave out spin–orbit coupling."], "caution": "The crystal's structure or ground state is in some doubt; see the notes after the results.", "values": {"formation_energy_with_its_atom_put_in_its_element_eV": 3.52, "the_same_with_no_atom_moved_eV": 3.6, "element_as": "graphite (space group P6_3/mmc)", "change_of_net_moment_muB": 0.0}, "structure": {"cell": {"a": 3.11, "c": 4.943}, "sites": [["Ta", "2d", "1/3", "2/3", 0.2534], ["C", "1a", 0, 0, 0]], "relaxed_in": "r²SCAN", "starting_structure": "a measured one from the Crystallography Open Database"}, "ground_state": {"method": "r²SCAN", "program": "dft", "energy_above_hull_meV_per_atom": 0, "magnetic_order": "none"}, "notes_on_the_results": {"notes": ["Relaxing moves the nearest atoms: 6 Ta by 0.03 Å outwards on average.", "A learned potential (PET-OMat) gave DFT its first guess, and found no other low minimum by pushing the atoms around this vacancy.", "The remaining notes are on the crystal's structure and ground state.", "Learned potentials relaxed some other structures of this formula and put them higher, and DFT didn't calculate them, so one may still be lower."]}, "run_times": {"this_property": ["The learned potential PET-OMat, relaxations of a supercell with a vacancy (53 atoms, 1 defect position): 21 s on 16 vCPUs (AMD EPYC).", "r²SCAN relaxation in a fixed cell, 2 runs (3×3×3 k-mesh): 37 s (53 atoms, 4 steps) and 82 s (54 atoms, 3 steps) on 16 vCPUs (AMD EPYC).", "r²SCAN single point, 5 runs: from 11 s (3 atoms, 4,374 k-points) to 2.7 min (53 atoms, 3×3×3 k-mesh, spin-polarised) on 16 vCPUs, summing to 5.2 min.", "r²SCAN single point (3 atoms, 486 k-points): 1 s on 4 vCPUs (AMD EPYC).", "Together these used 2.0 vCPU-hours.", "Its runs, timed or not, include those on the perfect crystal, but not any shared ones behind its element's energy."]}}